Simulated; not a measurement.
{"conductor": "TiN (rock salt)", "space_group": "Fm-3m (225)", "shape": "a free-standing (100) film", "atoms_in_the_bare_cut's_repeat": "Ti14N14", "nominal_thickness_nm_at_r²SCAN's_lattice": 2.96, "series": ["The (100) films of TiN (rock salt)", "Conductors' bare films of about 3 nm in thickness"], "about": "The ballistic conductance counts the channels that are open along the current, with the atoms at rest. It's the most that this perfect periodic structure could pass, with ideal contacts, and isn't a resistivity: a real line conducts far less once it's longer than a mean free path, and roughness can scatter its surface's states most.", "method": "Plane-wave PAW DFT in VASP, in r²SCAN, PBEsol and RPBE, at 450 eV, with the datasets N and Ti_pv, about 15 Å of vacuum and no dipole correction. The structure is r²SCAN's, and in PBEsol and RPBE it's scaled evenly to that method's own bulk volume, without being relaxed again. The self-consistent run, which gives the work function, has a Gaussian smearing of 0.06 eV, and k-points that span 60 Å or more. In its fixed potential we took the bands and their slopes at 984 k-points in r²SCAN, on a mesh that is 3 times as fine near the Fermi level. Our own script then continued each level linearly across its cell of that mesh, found the chemical potential at 300 K, and averaged the number of open channels over the electrons' energies. The bulk's values are calculated likewise, along the same direction. The nominal thickness is that of a layer that holds the conductor's atoms at the bulk's mean volume for an atom. The excess energy is at 0 K, over as much of the bulk crystal as its atoms make. 1 fΩ m² is 10⁻¹⁵ Ω m², and one quantum is 77.5 µS.", "structure_found_by": "It's a flat cut through the crystal. It keeps r²SCAN's bulk lattice along its plane, in the shortest repeat. PBEsol relaxed all its atoms, both as cut and from a shaken start with no symmetry. The shaken one ended no lower, to within 9 meV, so r²SCAN then relaxed the other. Longer repeats and other packings weren't searched, so it needn't be the lowest form, and a real film might reconstruct or break up. r²SCAN's relaxation has 0.1 eV of smearing, and k-points that span 40 Å or more. With those it also tried a start with parallel moments and one with mixed signs. No moment of 0.1 μB stayed that lowers the cell by 3 meV, so the final runs start with no spin.", "tests": "Our sums gave free electrons' exact conductance within 1% in one, two and three dimensions, but they can miscount at a node or a small gap, usually upwards, unless the mesh there is very fine. Several metals' bulk conductances are within about 1% of those that a second code, our DFT code, gave by another method, and CoSi's and CuAl2's within 3%. A finer mesh moved most tested bulks' by at most about 1%. In seven films, of Cu, Ru, Mo, NiAl, MoP, CoSi and NbAs, a cutoff of 600 eV, 5 Å more vacuum, denser k-points or a finer mesh for the bands moved r²SCAN's conductance by at most 1.1%, its excess energy by 0.4% and its work function by 0.03 eV (0.7%). ", "lab_check": "The conductance hasn't been checked against measurements. The work functions missed our check, on 24 clean faces of ten elements, in films of 1.5 nm or more, against Derry, Kern and Worth's recommended values (as arXiv:1902.07811 quotes them). On average r²SCAN's were 0.28 eV (5.9%) off, PBEsol's 0.20 eV (4.2%) and RPBE's 0.41 eV (8.7%), mostly too low, where our mark was 5%. Their changes between faces were 38 to 43% off, against a mark of 35%, though about 89% had the right sign.", "results": {"r²SCAN": {"ballistic_conductance_along": {"[011]": {"in_quanta_of_2e2_over_h_per_nm_of_width": 45.9, "per_area_of_the_cross_section_per_fOhm_m2": 1.2, "the_bulk's_per_fOhm_m2": 1.26, "over_the_bulk's": 0.955, "quanta_with_the_chemical_potential_shifted_by_eV": {"-0.2": 43.0, "-0.1": 44.0, "+0.1": 47.4, "+0.2": 49.3}, "conductivity_over_the_bulk's_if_all_states_had_one_lifetime": 0.923}, "[001]": {"in_quanta_of_2e2_over_h_per_nm_of_width": 42.1, "per_area_of_the_cross_section_per_fOhm_m2": 1.1, "the_bulk's_per_fOhm_m2": 1.13, "over_the_bulk's": 0.977, "quanta_with_the_chemical_potential_shifted_by_eV": {"-0.2": 39.8, "-0.1": 40.6, "+0.1": 43.1, "+0.2": 44.5}, "conductivity_over_the_bulk's_if_all_states_had_one_lifetime": 0.923}}, "density_of_states_at_the_chemical_potential_per_eV_and_atom_of_the_conductor": 0.407, "the_bulk's_density_of_states": 0.409, "work_function_eV": 2.79, "excess_energy_eV_per_atom": 0.059, "excess_energy_per_nominal_surface_J_m2": 1.47}, "PBEsol": {"lengths_scaled_by": 0.9933, "ballistic_conductance_along": {"[011]": {"in_quanta_of_2e2_over_h_per_nm_of_width": 46.1, "per_area_of_the_cross_section_per_fOhm_m2": 1.21, "the_bulk's_per_fOhm_m2": 1.27, "over_the_bulk's": 0.958, "quanta_with_the_chemical_potential_shifted_by_eV": {"-0.2": 43.2, "-0.1": 44.2, "+0.1": 47.6, "+0.2": 49.2}, "conductivity_over_the_bulk's_if_all_states_had_one_lifetime": 0.922}, "[001]": {"in_quanta_of_2e2_over_h_per_nm_of_width": 42.1, "per_area_of_the_cross_section_per_fOhm_m2": 1.11, "the_bulk's_per_fOhm_m2": 1.13, "over_the_bulk's": 0.979, "quanta_with_the_chemical_potential_shifted_by_eV": {"-0.2": 39.8, "-0.1": 40.6, "+0.1": 43.2, "+0.2": 44.4}, "conductivity_over_the_bulk's_if_all_states_had_one_lifetime": 0.922}}, "density_of_states_at_the_chemical_potential_per_eV_and_atom_of_the_conductor": 0.401, "the_bulk's_density_of_states": 0.404, "work_function_eV": 2.97, "excess_energy_eV_per_atom": 0.058, "excess_energy_per_nominal_surface_J_m2": 1.48}, "RPBE": {"lengths_scaled_by": 1.0095, "ballistic_conductance_along": {"[011]": {"in_quanta_of_2e2_over_h_per_nm_of_width": 45.4, "per_area_of_the_cross_section_per_fOhm_m2": 1.18, "the_bulk's_per_fOhm_m2": 1.23, "over_the_bulk's": 0.957, "quanta_with_the_chemical_potential_shifted_by_eV": {"-0.2": 42.3, "-0.1": 43.4, "+0.1": 47.1, "+0.2": 49.1}, "conductivity_over_the_bulk's_if_all_states_had_one_lifetime": 0.923}, "[001]": {"in_quanta_of_2e2_over_h_per_nm_of_width": 41.5, "per_area_of_the_cross_section_per_fOhm_m2": 1.07, "the_bulk's_per_fOhm_m2": 1.1, "over_the_bulk's": 0.977, "quanta_with_the_chemical_potential_shifted_by_eV": {"-0.2": 39.1, "-0.1": 40.0, "+0.1": 42.7, "+0.2": 44.2}, "conductivity_over_the_bulk's_if_all_states_had_one_lifetime": 0.923}}, "density_of_states_at_the_chemical_potential_per_eV_and_atom_of_the_conductor": 0.436, "the_bulk's_density_of_states": 0.44, "work_function_eV": 2.76, "excess_energy_eV_per_atom": 0.041, "excess_energy_per_nominal_surface_J_m2": 1.01}}, "agreement_on_the_conductance_per_area": {"[011]": {"range_across_methods_as_percent_of_their_mean": 3, "it_is": "below the bulk's in every method"}, "[001]": {"range_across_methods_as_percent_of_their_mean": 3, "it_is": "within 3% of the bulk's in at least one method"}}, "inside_the_film": {"about": "In r²SCAN. The shares of the conductance along [011] weigh each state by its projections on the atoms' spheres, which favour d orbitals.", "layers": 14, "spacings_of_the_top_layers_in_the_bulk_and_here_A": [[2.117, 2.092], [2.117, 2.117], [2.117, 2.126]], "percent_of_the_conductance_by_layer_from_the_top": [["TiN", 6.8], ["TiN", 8.0], ["TiN", 6.9], ["TiN", 6.9], ["TiN", 7.3], ["TiN", 7.0], ["TiN", 7.2], ["TiN", 7.2], ["TiN", 7.0], ["TiN", 7.3], ["TiN", 6.9], ["TiN", 6.9], ["TiN", 8.0], ["TiN", 6.8]], "surface_states": {"about": "States with over three quarters of their weight within 5 Å of the outermost atoms. We haven't tested which of them are topological.", "percent_of_the_conductance": 2, "percent_of_the_atoms_that_lie_there": 43}}, "structure_in_r²SCAN": {"repeat_A": [[2.9943, 0.0, 0.0], [0.0, 2.9943, 0.0]], "currents'_directions": {"[011]": [1.0, 0.0, 0.0], "[001]": [0.707, 0.707, 0.0]}, "atoms_A": [["N", 0.0, 0.0, 7.423], ["Ti", 1.497, 1.497, 7.593], ["N", 1.497, 1.497, 9.586], ["Ti", 0.0, 0.0, 9.614], ["N", 0.0, 0.0, 11.734], ["Ti", 1.497, 1.497, 11.7], ["N", 1.497, 1.497, 13.825], ["Ti", 0.0, 0.0, 13.861], ["N", 0.0, 0.0, 15.963], ["Ti", 1.497, 1.497, 15.952], ["N", 1.497, 1.497, 18.078], ["Ti", 0.0, 0.0, 18.067], ["N", 0.0, 0.0, 20.184], ["Ti", 1.497, 1.497, 20.202], ["N", 1.497, 1.497, 22.316], ["Ti", 0.0, 0.0, 22.298], ["N", 0.0, 0.0, 24.422], ["Ti", 1.497, 1.497, 24.433], ["N", 1.497, 1.497, 26.537], ["Ti", 0.0, 0.0, 26.548], ["N", 0.0, 0.0, 28.675], ["Ti", 1.497, 1.497, 28.639], ["N", 1.497, 1.497, 30.766], ["Ti", 0.0, 0.0, 30.8], ["N", 0.0, 0.0, 32.914], ["Ti", 1.497, 1.497, 32.886], ["N", 1.497, 1.497, 35.077], ["Ti", 0.0, 0.0, 34.907]]}, "run_times": ["r²SCAN relaxation of a bulk crystal, in VASP, 2 runs (2 atoms): 19 to 41 s each on 16 vCPUs (AMD EPYC).", "r²SCAN bands of a bulk crystal, in VASP (2 atoms): 343 s on 16 vCPUs (Intel Xeon).", "PBEsol relaxation of a bulk crystal, in VASP, 2 runs (2 atoms): 12 to 13 s each on 16 vCPUs (AMD EPYC, Intel Xeon).", "PBEsol bands of a bulk crystal, in VASP (2 atoms): 87 s on 16 vCPUs (Intel Xeon).", "RPBE relaxation of a bulk crystal, in VASP, 2 runs (2 atoms): 11 to 15 s each on 16 vCPUs (AMD EPYC, Intel Xeon).", "RPBE bands of a bulk crystal, in VASP (2 atoms): 105 s on 16 vCPUs (Intel Xeon).", "PBEsol relaxation of a film, in VASP, 2 runs (28 atoms): 1,692 to 4,084 s each on 16 vCPUs (Intel Xeon).", "r²SCAN relaxation of a film, in VASP (28 atoms): 4,760 s on 16 vCPUs (Intel Xeon).", "r²SCAN single point of a film, in VASP, 2 runs (28 atoms): 2,126 to 5,071 s each on 16 vCPUs (AMD EPYC, Intel Xeon).", "r²SCAN bands of a film, in VASP (28 atoms): 24,978 s on 16 vCPUs (Intel Xeon).", "r²SCAN single point of a bulk crystal, in VASP (2 atoms): 57 s on 16 vCPUs (Intel Xeon).", "PBEsol bands of a film, in VASP (28 atoms): 10,488 s on 16 vCPUs (Intel Xeon).", "PBEsol single point of a bulk crystal, in VASP (2 atoms): 21 s on 16 vCPUs (Intel Xeon).", "RPBE bands of a film, in VASP (28 atoms): 8,687 s on 16 vCPUs (AMD EPYC).", "RPBE single point of a bulk crystal, in VASP (2 atoms): 18 s on 16 vCPUs (Intel Xeon)."]}